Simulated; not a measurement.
{"formula": "Rb4Sn3Cl10", "space_group": "I4/mmm", "property": "relaxed structure and formation energy", "method": {"name": "r²SCAN+rVV10", "program": "dft"}, "notes": ["A learned potential took the relaxation's first steps, and DFT finished it. No distortion of lower symmetry was looked for, except any that an order of spins or orbitals brings, so the crystal may be unstable against one.", "The values with spin–orbit coupling rest on a further run, with no atom moved. All the others leave it out.", "The hull is built from a list of measured and predicted phases of these elements, in the same method. Most of those were relaxed by a learned potential and then loosely by DFT, which in a few left the potential's cell as it was.", "A label such as Rb1 counts that element's sites, in the structure's order.", "The formation energy is relative to bcc Rb, grey Sn and Cl₂ molecules.", "Our list of phases has no other structure of this formula, so none was compared.", "The gap of a halide in r²SCAN+rVV10 is typically 25 to 35% too narrow, by our tests.", "With spin–orbit coupling a gap in r²SCAN+rVV10 is usually too narrow, so it needn't be nearer the real one than the gap without."], "structure": {"cell": {"a": 5.5, "c": 38.142}, "sites": [["Rb", "4e", 0, 0, 0.3006], ["Rb", "4e", 0, 0, 0.4318], ["Sn", "2a", 0, 0, 0], ["Sn", "4e", 0, 0, 0.1463], ["Cl", "4c", 0, 0.5, 0], ["Cl", "4e", 0, 0, 0.072], ["Cl", "4e", 0, 0, 0.2171], ["Cl", "8g", 0, 0.5, 0.1434]], "relaxed_in": "r²SCAN+rVV10", "before_relaxation": {"source": "a calculated one from the Alexandria database", "space_group": "I4/mmm", "cell": {"a": 5.611, "c": 38.957}, "sites": [["Rb", "4e", 0, 0, 0.2996], ["Rb", "4e", 0, 0, 0.4328], ["Sn", "2a", 0, 0, 0], ["Sn", "4e", 0, 0, 0.1465], ["Cl", "4c", 0, 0.5, 0], ["Cl", "4e", 0, 0, 0.0716], ["Cl", "4e", 0, 0, 0.2161], ["Cl", "8g", 0, 0.5, 0.1453]]}}, "values": {"formation_energy_eV_per_atom": -1.695, "energy_above_hull_meV_per_atom": 69, "cohesive_energy_eV_per_atom": 3.27, "band_gap_eV": 1.15, "gap_is_direct": true, "least_direct_gap_eV": 1.15, "density_g_per_cm3": 3.03, "volume_Å3_per_atom": 33.93, "magnetic_order": "none", "formation_energy_with_spin_orbit_eV_per_atom": -1.69, "band_gap_with_spin_orbit_eV": 0.91, "least_direct_gap_with_spin_orbit_eV": 0.91, "dimensions_of_bonding": 3, "is_polar": false, "nearest_neighbours_Å": {"Sn–Cl": 2.7, "Rb–Cl": 3.19}, "neighbours": {"Rb1": "9 Cl (1 at 3.19, 4 at 3.48 and 4 at 3.95 Å)", "Rb2": "12 Cl (4 at 3.78, 4 at 3.89 and 4 at 3.97 Å) [RbCl₁₂ cuboctahedron]", "Sn1 and Sn2": "6 Cl at 2.70 to 2.83 Å [SnCl₆ octahedron]", "Cl1 and Cl2": "2 Sn at 2.75 to 2.83 Å (180° apart) and 4 Rb at 3.78 to 3.89 Å", "Cl3": "1 Sn at 2.70 Å and 5 Rb (1 at 3.19 and 4 at 3.95 Å)", "Cl4": "2 Sn at 2.75 Å (175° apart) and 4 Rb (2 at 3.48 and 2 at 3.97 Å)"}, "lowest_mixture_of_other_formulas": [{"formula": "RbSnCl3", "space_group": "P2_1/c", "share_of_atoms": 0.735, "formation_energy_eV_per_atom": -1.691, "structure_is_by_analogy": true}, {"formula": "Rb3SnCl5", "space_group": "Pnma", "share_of_atoms": 0.265, "formation_energy_eV_per_atom": -1.968, "structure_is_by_analogy": true}], "energy_above_that_mixture_meV_per_atom": 69}, "notes_on_the_results": {"notes": ["Through its 6 Cl, Sn1 shares corners with 6 Sn (Sn–Cl–Sn 180°). Through its 6 Cl, Sn2 shares corners with 5 Sn (Sn–Cl–Sn 175 to 180°). That count leaves out Rb.", "No moments survive from a start with parallel spins.", "The band gap is direct, at the zone-boundary point k = (0.5, 0.5, 0). Here k is in the reciprocal axes of the conventional cell."], "on_the_method": {"known_error": "On compounds with a large volume per atom in our tests, it missed measured formation enthalpies by 0.06 eV per atom and volumes by 1.7% on average. Its competing phases and elements may have used any of our builds. Put on one zero, their energies agreed within 0.13 meV per atom in nine of ten, but about one magnetic run in fifty ended in another state."}}, "run_times": {"relaxation_and_ground_state": ["The learned potential PET-MAD, first guess at the structure, which DFT may not use (17 atoms): 11 s on 4 vCPUs (Intel Xeon).", "r²SCAN+rVV10 single point, 2 runs (17 atoms, 25 k-points): 5 s and 8 s (spin-polarised) on 4 vCPUs (AMD EPYC).", "r²SCAN+rVV10 relaxation, 2 runs (17 atoms): 6 s (81 k-points, 3 steps) and 12 s (25 k-points, 8 steps) on 16 vCPUs.", "r²SCAN+rVV10 single point with band energies (17 atoms, 25 k-points, bands at 30 k-points): 8 s on 16 vCPUs (Intel Xeon).", "r²SCAN+rVV10 single point with band energies, 3 runs (17 atoms, 25 k-points): from 6 s (bands at 9 k-points) to 7 s (bands at 7 k-points) on 4 vCPUs (AMD EPYC), summing to 19 s.", "r²SCAN+rVV10+SOC single point with band energies, 2 runs (17 atoms, 25 k-points): 7 s (bands at 8 k-points) and 8 s (with a search for the band edges over many further k-points) on 16 vCPUs (AMD EPYC).", "Together these used 14 vCPU-minutes."]}}